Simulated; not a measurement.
{"formula": "Y4Cu3Bi8", "space_group": "P-4m2", "property": "Bader charges", "method": {"name": "r²SCAN+rVV10, with Bader's analysis of the density", "program": "our DFT code", "known_error": "In our tests on over 100 crystals, our DFT code's and VASP's mean charges of an element differed by 0.01 e in the median, and by about 0.3 e at most, in perchlorates, where our DFT code's match a calculation with all the electrons."}, "notes": ["Sites are numbered by element in the order of the structure's list, and are given only where an element's atoms differ by 0.05 e or more.", "A Bader charge is not an oxidation state: in a salt it's usually smaller, and in an alloy it also counts how the atoms share the space.", "Our own script averages the atoms' charges, and gives any maximum of the density on a bond between two like atoms of a non-metal or metalloid to those atoms.", "Electrons between the atoms, as in an electride, count as an atom's unless the density has a maximum there.", "The values leave out spin–orbit coupling."], "structure": {"cell": {"a": 4.476, "c": 19.148}, "sites": [["Y", "2g", 0, 0.5, 0.1209], ["Y", "2g", 0, 0.5, 0.6135], ["Cu", "1a", 0, 0, 0], ["Cu", "1b", 0.5, 0.5, 0], ["Cu", "1c", 0.5, 0.5, 0.5], ["Bi", "2e", 0, 0, 0.2521], ["Bi", "2f", 0.5, 0.5, 0.254], ["Bi", "2g", 0, 0.5, 0.4273], ["Bi", "2g", 0, 0.5, 0.918]], "relaxed_in": "r²SCAN+rVV10", "starting_structure": "a calculated one, made by putting other elements into a structure from the Materials Project or the Crystallography Open Database and relaxing it with the learned potential PET-OMat"}, "values": {"mean_charges_e": {"Y": 1.64, "Cu": -0.3, "Bi": -0.71}, "charges_of_unlike_sites_e": {"Cu1": -0.24, "Cu2": -0.24, "Cu3": -0.42, "Bi1": -0.57, "Bi2": -0.58, "Bi3": -0.89, "Bi4": -0.78}, "mean_basin_volumes_Å3": {"Y": 17.2, "Cu": 16.4, "Bi": 33.2}}, "ground_state": {"method": "r²SCAN+rVV10", "program": "our DFT code", "energy_above_hull_meV_per_atom": 68, "magnetic_order": "none"}, "run_times": {"this_property": ["Our DFT code, r²SCAN+rVV10 single point with Bader charges (15 atoms, 256 k-points): 40 s on 16 vCPUs (Intel Xeon)."]}}